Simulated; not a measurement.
{"formula": "Ba2MgZn4Al3", "space_group": "P-4m2", "property": "relaxed structure and formation energy", "method": {"name": "r²SCAN", "program": "dft", "known_error": "On alloys and other crystals with few anions or none in our tests, it missed measured formation enthalpies by 0.05 eV per atom and volumes by 1.5% on average. Its competing phases and elements may have used any of our builds. Put on one zero, their energies agreed within 0.13 meV per atom in nine of ten, but about one magnetic run in fifty ended in another state."}, "notes": ["A learned potential took the relaxation's first steps, and DFT finished it. No distortion of lower symmetry was looked for, except any that an order of spins or orbitals brings, so the crystal may be unstable against one.", "The hull is built from a list of measured and predicted phases of these elements, in the same method. Most of those were relaxed by a learned potential and then loosely by DFT, which in a few left the potential's cell as it was.", "The states at the Fermi level are averaged over about 0.1 eV.", "A label such as Zn1 counts that element's sites, in the structure's order.", "Our list of phases has no other structure of this formula, so none was compared."], "caution": "Some of these results are doubtful; see the notes after them.", "values": {"formation_energy_eV_per_atom": -0.225, "energy_above_hull_meV_per_atom": 35, "cohesive_energy_eV_per_atom": 2.47, "band_gap_eV": 0.0, "states_at_fermi_level_per_eV_per_atom": 0.45, "unenhanced_sommerfeld_coefficient_mJ_per_K2_per_mol_of_atoms": 1.06, "density_g_per_cm3": 4.58, "volume_Å3_per_atom": 23.27, "magnetic_order": "ferromagnetic", "kind_of_order_is_decided_in_this_method": false, "net_moment_μB_per_formula_unit": 0.47, "dimensions_of_bonding": 3, "is_polar": false, "nearest_neighbours_Å": {"Zn–Al": 2.66, "Mg–Zn": 2.73, "Ba–Al": 3.51}, "neighbours": {"Ba": "6 Al (4 at 3.51 and 2 at 3.67 Å), 8 Zn (4 at 3.51 and 4 at 3.53 Å) and 2 Mg at 3.67 Å", "Mg": "4 Zn at 2.73 Å, 4 Al at 3.25 Å and 4 Ba at 3.67 Å [distorted cuboctahedron]", "Zn1 and Zn2": "4 Al at 2.66 Å, 4 Zn at 3.25 Å and 4 Ba at 3.51 Å", "Zn3": "3 Al (1 at 2.69 and 2 at 2.73 Å), 2 Mg at 2.73 Å and 4 Ba at 3.53 Å", "Al1": "4 Zn at 2.73 Å, 4 Mg at 3.25 Å and 4 Ba at 3.67 Å [distorted cuboctahedron]", "Al2": "5 Zn (4 at 2.66 and 1 at 2.69 Å) and 4 Ba at 3.51 Å"}, "lowest_mixture_of_other_formulas": [{"formula": "Ba2Zn9Al", "space_group": "C2", "share_of_atoms": 0.423, "formation_energy_eV_per_atom": -0.272, "structure_is_from": "our own calculations"}, {"formula": "BaZnAl3", "space_group": "I4mm", "share_of_atoms": 0.304, "formation_energy_eV_per_atom": -0.29, "structure_is_by_analogy": true}, {"formula": "Ba7Al10", "space_group": "R-3m", "share_of_atoms": 0.14, "formation_energy_eV_per_atom": -0.299, "structure_is_from": "the Materials Project"}, {"formula": "BaMg9Zn2", "space_group": "I4_1/amd", "share_of_atoms": 0.133, "formation_energy_eV_per_atom": -0.113, "structure_is_from": "Alexandria"}], "energy_above_that_mixture_meV_per_atom": 35}, "structure": {"cell": {"a": 4.594, "c": 11.028}, "sites": [["Ba", "2g", 0, 0.5, 0.2592], ["Mg", "1a", 0, 0, 0], ["Zn", "1c", 0.5, 0.5, 0.5], ["Zn", "1d", 0, 0, 0.5], ["Zn", "2g", 0, 0.5, 0.8654], ["Al", "1b", 0.5, 0.5, 0], ["Al", "2g", 0, 0.5, 0.6213]], "relaxed_in": "r²SCAN", "before_relaxation": {"source": "a calculated one from the Alexandria database", "space_group": "P-4m2", "cell": {"a": 4.559, "c": 11.435}, "sites": [["Ba", "2g", 0, 0.5, 0.2586], ["Mg", "1a", 0, 0, 0], ["Zn", "1c", 0.5, 0.5, 0.5], ["Zn", "1d", 0, 0, 0.5], ["Zn", "2g", 0, 0.5, 0.8629], ["Al", "1b", 0.5, 0.5, 0], ["Al", "2g", 0, 0.5, 0.6225]]}}, "notes_on_the_results": {"notes": ["The formation energy is relative to bcc Ba, hcp Mg, hcp Zn and fcc Al.", "The magnetic order is undecided, since no order with opposed spins was tried. DFT often gives a metal weak moments that the real one lacks, so this one's may not be real."]}, "run_times": {"relaxation_and_ground_state": ["The learned potential PET-MAD, first guess at the structure, which DFT may not use (10 atoms): 16 s on 4 vCPUs (Intel Xeon).", "r²SCAN single point, 5 runs (10 atoms): from 9 s (128 k-points, light settings) to 20 s (128 k-points, spin-polarised, light settings) on 4 vCPUs, summing to 76 s.", "r²SCAN single point (10 atoms, 384 k-points, spin-polarised): 13 s on 16 vCPUs (AMD EPYC).", "r²SCAN relaxation (10 atoms, 192 k-points, spin-polarised, 5 steps): 17 s on 16 vCPUs (AMD EPYC).", "r²SCAN single point with band energies (10 atoms, 384 k-points, bands at 111 k-points, spin-polarised): 26 s on 16 vCPUs (AMD EPYC).", "Together these used 21 vCPU-minutes."]}}